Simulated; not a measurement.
{"formula": "Sb2O3", "space_group": "P2_12_12_1", "property": "effective masses", "method": {"name": "r²SCAN without spin–orbit coupling or phonons, as the bare bands' conductivity masses, averaged over each edge's carriers at 300 K", "program": "The DFT code and BoltzTraP2 26.3.1", "known_error": "In our tests against HSE06 with spin–orbit coupling, r²SCAN's mean masses were 8% off for the electrons of 12 semiconductors and 13% off for the holes of nine, which were mostly too light."}, "notes": ["A carrier's mass is the harmonic mean over directions.", "The distance to the next band is the least at one k-point, among the states within 0.1 eV of the edge.", "Spin–orbit coupling on its heavy atoms can change the masses markedly.", "Coordinates of k are in the reciprocal axes of the conventional cell.", "The remaining notes are on the crystal's structure and ground state.", "The measured crystal that matches it was made under high pressure, and may be only metastable at normal pressure.", "A real form can lie above another if it is made at high pressure or temperature. DFT can also misrank two forms, as r²SCAN puts rutile above anatase, and hcp Co above bcc.", "The gap in r²SCAN is typically 20 to 30% too narrow, by our tests."], "structure": {"cell": {"a": 7.612, "b": 7.719, "c": 11.809}, "sites": [["Sb", "4a", 0.0079, 0.0119, 0.243], ["Sb", "4a", 0.0377, 0.566, 0.7617], ["Sb", "4a", 0.2312, 0.2421, 0.0168], ["Sb", "4a", 0.222, 0.2904, 0.4851], ["O", "4a", 0.0146, 0.3598, 0.3922], ["O", "4a", 0.0654, 0.6848, 0.614], ["O", "4a", 0.0613, 0.2188, 0.1432], ["O", "4a", 0.1358, 0.7649, 0.8504], ["O", "4a", 0.1556, 0.4831, 0.9905], ["O", "4a", 0.2555, 0.4275, 0.7474]], "relaxed_in": "r²SCAN", "starting_structure": "a calculated one from the Materials Project"}, "values": {"electron_mass_mₑ": 0.69, "electron_masses_by_direction_mₑ": {"along a": 0.37, "along c": 0.93, "along b": 1.8}, "electron_density_of_states_mass_mₑ": 0.81, "effective_density_of_conduction_states_at_300_K_per_cm3": 1.8e+19, "conduction_bottom_at": "Γ", "distance_to_the_next_conduction_band_eV": 0.22, "hole_mass_mₑ": 2.3, "hole_masses_by_direction_mₑ": {"along a": 1.6, "along c": 1.8, "along b": 8.3}, "hole_density_of_states_mass_mₑ": 4.1, "effective_density_of_valence_states_at_300_K_per_cm3": 2.1e+20, "valence_top_at": "near k = (0.39, 0, 0)", "distance_to_the_next_valence_band_eV": 0.0}, "ground_state": {"method": "r²SCAN", "program": "dft", "energy_above_hull_meV_per_atom": 33, "magnetic_order": "none"}, "notes_on_the_results": {"notes": ["The remaining notes are on the crystal's structure and ground state.", "The crystal lies 33 meV per atom above another structure of this formula, a measured one (COD 9007609) in space group Fd-3m, made of separate Sb₄O₆ molecules."]}, "run_times": {"this_property": ["r²SCAN single point with band energies, 6 runs (40 atoms, 18 k-points): from 37 s (bands at 24 k-points) to 10 min (bands at 320 k-points) on 16 vCPUs (Intel Xeon), summing to 30 min.", "r²SCAN single point with band energies (40 atoms, 18 k-points, bands at 1 k-point): 47 s on 4 vCPUs (Intel Xeon).", "BoltzTraP2, band interpolation and Boltzmann transport (40 atoms, 12 bands, 481 irreducible k-points): 8 s on 4 vCPUs (AMD EPYC).", "Together these used 8.0 vCPU-hours."]}}